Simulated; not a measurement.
{"formula": "Tl2CO3", "space_group": "C2/m", "property": "refractive index and optical absorption", "method": {"name": "r²SCAN+rVV10 by independent particles, moved to HSE06's gap, without excitons, local fields, phonons or spin–orbit coupling", "program": "dft", "known_error": "In our tests on 54 crystals with direct gaps over 1.2 eV, it missed the refractive index measured below the gap by 3% on average, while Abbe numbers were about a quarter too high, and absorption near the edge was often only half the measured."}, "notes": ["Local fields would lower the index and the absorption most for light polarised perpendicular to its layers. In our tests on four layered semiconductors, that index less the one within the layers was 0.2 to 0.6 too high, so a large birefringence may be half the real one, and a small one many times too small or of the wrong sign. If p, d or f levels of Tl form a band edge, spin–orbit coupling mixes them, which can shrink the spread between polarisations.", "The onsets share the error of HSE06's gap. In our tests on 150 semiconductors to which it gave 1 to 4 eV, HSE06 missed the measured gap by 0.3 eV on average, and was up to about 1 eV too narrow in ionic ones.", "Coordinates of k are in the reciprocal axes of the conventional cell.", "The remaining notes are on the crystal's structure and ground state.", "The gap in r²SCAN+rVV10 is typically 20 to 30% too narrow, by our tests.", "With spin–orbit coupling a gap in r²SCAN+rVV10 is usually too narrow, so it needn't be nearer the real one than the gap without."], "caution": "Some of these results are doubtful; see the notes after them.", "structure": {"cell": {"a": 12.233, "b": 5.34, "c": 7.462, "beta": 122.83}, "sites": [["Tl", "4i", 0.0825, 0, 0.3056], ["Tl", "4i", 0.3652, 0, 0.2401], ["C", "4i", 0.3386, 0, 0.8064], ["O", "4i", 0.3333, 0, 0.6302], ["O", "8j", 0.1582, 0.2906, 0.103]], "relaxed_in": "r²SCAN+rVV10", "starting_structure": "a calculated one from the Materials Project"}, "values": {"refractive_index_at_long_wavelengths": 2.14, "electronic_permittivity": 4.57, "refractive_index_at_589_nm": 2.23, "refractive_index_at_589_nm_by_polarisation": {"perpendicular to the bc plane": 2.09, "along c": 2.28, "along b": 2.33}, "birefringence_at_long_wavelengths": 0.2, "birefringence_at_589_nm": 0.236, "abbe_number": 16, "onset_of_direct_absorption_at_1_per_μm_eV": 4.01, "onset_above_band_gap_eV": 0.42, "onset_of_direct_absorption_at_10_per_μm_eV": 4.2, "direct_absorption_at_589_nm_per_μm": 0, "efficiency_of_an_ideal_solar_cell_0.5_μm_thick_by_direct_absorption_percent": 0.0}, "ground_state": {"method": "r²SCAN+rVV10", "program": "dft", "energy_above_hull_meV_per_atom": 0, "magnetic_order": "none"}, "notes_on_the_results": {"notes": ["Every transition is moved up by 0.62 eV, which makes the least direct gap 4.01 eV, as in HSE06. The band gap in HSE06 is 3.60 eV, and without phonons nothing is absorbed between the two.", "The transition across r²SCAN+rVV10's least direct gap, at a point near k = (0.71, 0.37, −0.54), is allowed: its Kane energy 2|p|²/m is 1.68 eV, as a mean over polarisations.", "Some polarisation reaches 1 per μm at 4.01 eV, and at 4.17 eV all of them do, a spread of 0.16 eV. The first polarisation lies along b and the last nearly perpendicular to the bc plane, 90° apart.", "Up to 11 eV, the mean ε₂, smoothed, has peaks of 6.8 at 5.1 eV and 4.2 at 8.8 eV.", "Spin–orbit coupling, which is left out, narrows the least direct gap by 0.16 eV, and may move the onsets by as much."]}, "run_times": {"this_property": ["HSE06 single point with band energies (12 atoms, 30 k-points, bands at 8 k-points): 16 s on 16 vCPUs (AMD EPYC).", "r²SCAN+rVV10 single point with independent-particle optics, 2 runs (12 atoms, 96 k-points): 29 s (1 k-point for the optics, 21 empty bands) and 4.5 min (42 empty bands) on 4 vCPUs (AMD EPYC).", "Together these used 24 vCPU-minutes."]}}